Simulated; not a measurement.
{"formula": "Sr2CuO2Br", "space_group": "R-3m", "property": "lattice thermal conductivity", "of": {"temperature_K": 300}, "method": {"name": "the phonons' Boltzmann equation with three-phonon, four-phonon and isotope scattering, and wave-like tunnelling between branches, on forces from r²SCAN", "program": "The DFT code, phono3py 4.13 and FourPhonon 1.3, with our own scripts for the force constants", "known_error": "In our test of r²SCAN near 300 K on 44 crystals that are bonded in three dimensions, it lay typically 13% above single crystals' measured values and 50% above polycrystals', and one in ten was off by a factor of 2."}, "notes": ["The conductivity is a mean over directions, for the perfect lattice as it is at 0 K, whether or not that survives to this temperature.", "The force constants were fitted to the forces in 124 randomly displaced supercells, with Born charges found by perturbation theory with r²SCAN.", "The strongest bonds set the cubic forces' share, which says little of a loosely held atom.", "The carriers' medians are weighted by the heat that each mode carries, and that of the free path needn't be the product of the other two. These medians follow whichever modes still carry the heat, so more scattering can raise them.", "Branches are counted from the lowest at each wavevector.", "The phonons' mesh has 2,025 wavevectors, and a listed mode's share of the heat is that of all its equivalent wavevectors together. The modes nearest Γ also stand for the longer waves that the mesh misses, so their shares, and those of the lowest frequencies, depend on the mesh. The four-phonon rates are sampled at random, so the lifetime and share of a mode that is scattered mostly that way can be far off.", "Tunnelling between branches is in the conductivity, and is left out of the shares of the heat and of the medians.", "The grains' walls are taken to scatter every phonon. The values by axis within one grain include tunnelling.", "Wavevectors q are in the reciprocal axes of the conventional cell.", "The remaining notes are on the crystal's structure and ground state.", "r²SCAN puts Cu's and Ag's filled d levels too high, so such a compound's gap is typically 0.8 to 1.5 eV too narrow, and can close."], "caution": "Some of these results are doubtful; see the notes after them.", "values": {"conductivity_W_per_m_K": 5.3, "conductivity_by_axis_W_per_m_K": {"a": 5.5, "b": 5.5, "c": 4.8}, "isotopically_pure_conductivity_W_per_m_K": 5.3, "conductivity_in_100_nm_grains_W_per_m_K": 4.0, "conductivity_by_axis_within_one_100_nm_grain_W_per_m_K": {"a": 4.2, "b": 4.2, "c": 3.5}, "frequency_below_which_heat_is_carried_in_100_nm_grains_cm-1": {"50%": 68, "90%": 141}, "percent_of_heat_by_the_lowest_three_branches_in_100_nm_grains": 55, "lattice_thermal_diffusivity_mm2_per_s": 3.2, "isochoric_heat_capacity_MJ_per_m3_K": 1.64, "heat_carriers": {"median_free_path_nm": 20, "median_speed_km_per_s": 2.0, "median_lifetime_ps": 9.7, "percent_of_heat_capacity_that_carries_half_the_heat": 4.8}, "frequency_below_which_heat_is_carried_cm-1": {"50%": 62, "90%": 115}, "percent_of_heat_by_frequency_cm-1": {"0 to 20": 10, "20 to 40": 16, "40 to 60": 22, "60 to 80": 24, "80 to 100": 13, "100 to 120": 7, "120 to 140": 1, "140 to 160": 1, "160 to 180": 2, "over 180": 5}, "percent_of_heat_by_branch": {"1": 20, "2": 22, "3": 20, "4": 12, "5": 8, "6": 3, "7 to 18": 15}, "modes_that_carry_the_most_heat": [{"branch": 2, "at": "q = (1/15, 0, 1/3)", "equivalent_wavevectors": 6, "frequency_cm-1": 17, "speed_km_per_s": 2.4, "lifetime_ps": 120, "percent_of_heat": 2.1}, {"branch": 3, "at": "q = (1/15, 0, 0)", "equivalent_wavevectors": 6, "frequency_cm-1": 28, "speed_km_per_s": 4.3, "lifetime_ps": 28, "percent_of_heat": 2.0}, {"branch": 1, "at": "q = (1/15, 0, 1/3)", "equivalent_wavevectors": 6, "frequency_cm-1": 14, "speed_km_per_s": 1.9, "lifetime_ps": 170, "percent_of_heat": 1.9}, {"branch": 3, "at": "q = (0, 1/15, 1/3)", "equivalent_wavevectors": 6, "frequency_cm-1": 30, "speed_km_per_s": 4.0, "lifetime_ps": 38, "percent_of_heat": 1.8}, {"branch": 2, "at": "q = (0, 1/15, 2/3)", "equivalent_wavevectors": 6, "frequency_cm-1": 24, "speed_km_per_s": 2.5, "lifetime_ps": 80, "percent_of_heat": 1.1}, {"branch": 2, "at": "q = (1/15, 0, 0)", "equivalent_wavevectors": 6, "frequency_cm-1": 14, "speed_km_per_s": 2.2, "lifetime_ps": 54, "percent_of_heat": 1.0}, {"branch": 1, "at": "q = (1/15, 1/15, 1/3)", "equivalent_wavevectors": 12, "frequency_cm-1": 23, "speed_km_per_s": 2.2, "lifetime_ps": 40, "percent_of_heat": 0.9}, {"branch": 3, "at": "q = (0, 0, 1/3)", "equivalent_wavevectors": 2, "frequency_cm-1": 18, "speed_km_per_s": 4.5, "lifetime_ps": 62, "percent_of_heat": 0.9}], "heat_capacity_weighted_anharmonic_linewidth_percent_of_frequency": 1.5, "cubic_forces_at_classical_thermal_displacements_percent_of_harmonic": 21, "four_phonon_percent_of_heat_carrying_phonons_scattering": 16, "tunnelling_percent_of_conductivity": 2}, "structure": {"cell": {"a": 4.043, "c": 28.322}, "sites": [["Sr", "6c", 0, 0, 0.2475], ["Cu", "3a", 0, 0, 0], ["O", "6c", 0, 0, 0.0633], ["Br", "3b", 0, 0, 0.5]], "relaxed_in": "r²SCAN", "starting_structure": "a measured one from the Crystallography Open Database"}, "ground_state": {"method": "r²SCAN", "program": "dft", "energy_above_hull_meV_per_atom": 0, "magnetic_order": "none"}, "notes_on_the_results": {"notes": ["The conductivity would be 27% higher without four-phonon scattering, and 4% lower in the relaxation-time approximation.", "Our own correction for the longest sound waves, which phono3py's mesh samples poorly, gives 5% of the conductivity.", "By the fitted force constants, the lowest optical mode at Γ is 58 cm⁻¹, moving the atoms mostly perpendicular to c, with 85% of its kinetic energy on Sr and 15% on O; and the lowest mode of the waves that double the cell, at q = (0, 0, 3/2), is 32 cm⁻¹, moving the atoms mostly perpendicular to c, with 54% of its kinetic energy on Sr and 36% on Br. Under 40 cm⁻¹ the fit can be off by tens of cm⁻¹, and can hide a weak instability. A mode can be low because its atoms are heavy, so these shares needn't show which atom is held most loosely.", "A separate calculation of its harmonic spectrum, by frozen waves, found no imaginary mode at its own wavevectors."]}, "run_times": {"this_property": ["Drawing of randomly displaced supercells: 1 s on 4 vCPUs (Intel Xeon).", "r²SCAN single point, 128 runs: from 7 s (18 atoms, 2×2×2 k-mesh) to 20 s (30 atoms, 2×2×2 k-mesh) on 4 vCPUs (AMD EPYC), summing to 29 min.", "r²SCAN DFPT permittivity and Born charges with their ground state (6 atoms, 121 k-points, further k-points of its own for the field's response): 17 s on 4 vCPUs (AMD EPYC).", "phono3py and FourPhonon, phonon Boltzmann transport with three-phonon scattering and randomly sampled four-phonon processes, after a fit of force constants to given forces (6 atoms, 2,025 three-phonon q-points): 4.1 min on 16 vCPUs (AMD EPYC).", "Together these used 3.0 vCPU-hours."]}}